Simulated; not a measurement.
{"formula": "Cu2CdSnTe4", "space_group": "I-42m", "property": "point defect", "of": {"defect": "Cd vacancy"}, "method": {"name": "HSE06 supercell at one k-point, with the atoms held where r²SCAN+rVV10 left them after a search in PBEsol, and corrected for its size", "program": "VASP 6.6.1, with our DFT code for the band gap and the permittivities, our DFT code for the step to the valence-band top, and pydefect 0.10.1 for the correction", "known_error": "This sort of defect wasn't checked systematically, but donors' levels deeper than 0.1 eV were 0.3 eV from measured ones on average, and anion vacancies' 0.5 eV. Any check of this hybrid's levels against measurement, here or in the notes, used r²SCAN's step from the supercell's highest filled level to the valence-band top. None was repeated with the hybrid's own step, which is used here. That step is calculated in our DFT code, and is taken to be the same in VASP."}, "notes": ["Charges from +2 to −2 were calculated, in a supercell of 48 atoms whose images lie 11.6 Å apart. There, at one mean-value k-point, away from Γ, VASP relaxed nine defect structures with PBEsol, and then, with r²SCAN+rVV10, the best at each charge that the defect held. A relaxation stops, often at its first step in the second functional, once it is predicted to gain under 4 meV more in the first or 8 meV in the second, and that gain is counted. One that runs out of steps may have up to 50 meV left. The size correction (after Kumagai and Oba) uses a static permittivity of 12.9 to 13.7 by axis, from our DFT code's perturbation theory with r²SCAN. That functional gives this crystal a direct gap of only 0.21 eV, so the permittivity is a rough one, from a coarse k-mesh that avoids the points of high symmetry.", "At a charge of 0 or above, the vacancy's holes can bond the anions around it in many ways. So further starting structures brought those anions together, or moved one towards the empty site. The most promising new structures, if any, were also relaxed in r²SCAN+rVV10, and count where it finds them clearly lower. A still lower one isn't ruled out.", "The remaining notes are on the crystal's structure and ground state.", "r²SCAN+rVV10 puts Cu's and Ag's filled d levels too high, so such a compound's gap is typically 0.6 to 1.1 eV too narrow, and can close.", "With spin–orbit coupling a gap in r²SCAN+rVV10 is usually too narrow, so it needn't be nearer the real one than the gap without."], "caution": "Some of these results are doubtful; see the notes after them.", "values": {"host_band_gap_eV": 0.71, "stable_charges": [0, -1, -2], "further_charges_may_be_stable": true, "transition_levels": [{"charges": "0/-1", "above_valence_band_eV": null, "below_conduction_band_eV": null}, {"charges": "-1/-2", "above_valence_band_eV": null, "below_conduction_band_eV": null}]}, "structure": {"cell": {"a": 6.218, "c": 12.299}, "sites": [["Cu", "4d", 0, 0.5, 0.25], ["Cd", "2a", 0, 0, 0], ["Sn", "2b", 0, 0, 0.5], ["Te", "8i", 0.2479, 0.2479, 0.358]], "relaxed_in": "r²SCAN+rVV10", "starting_structure": "a calculated one from the Materials Project"}, "ground_state": {"method": "r²SCAN+rVV10", "program": "our DFT code", "energy_above_hull_meV_per_atom": 12, "magnetic_order": "none"}, "notes_on_the_results": {"notes": ["VASP then ran HSE06 on two of the defect's structures and on the perfect cell, with the atoms held. Those are the states that were stable in r²SCAN or might become so, and the hybrid hasn't tested any other charge. The valence-band top is the perfect cell's highest level, moved by HSE06's own step from its k-point to the true top, and the gap of 0.7 eV is HSE06's by our DFT code. Spin–orbit coupling is left out, and may narrow that gap by up to a few tenths of an eV. The step from the perfect cell's highest filled level to the valence-band top is 0.17 eV, by two HSE06 runs in our DFT code on r²SCAN+rVV10's structures: the perfect supercell at its one k-point, and the crystal's own cell on a k-mesh. Having only one k-point shifts that level, usually downwards through the exact exchange, and counting the step from it cancels that error.", "A carrier is widely spread in the hybrid. In so small a cell its exchange with itself and the size correction then make its level too deep, so that isn't settled. In our tests such acceptors came out 0.15 to 0.35 eV deeper than measured.", "As the Fermi level rises through the gap, the defect's charge goes from 0 to −1, then −2. (0/−1) isn't settled: at a charge of 0, a further hole may well be held like the one before it, but this method can't show by how much. (−1/−2) isn't settled, and came out 0.33 eV above the valence-band top and 0.37 eV below the conduction-band bottom. It isn't known whether the defect can turn positive.", "Counting from the valence-band top, the study from r²SCAN+rVV10's energies, in the same gap, has (0/−1) shallow, about 0.036 eV from the valence-band top by a hydrogen-like model; (−1/−2) shallow, about 0.14 eV from the valence-band top by a hydrogen-like model.", "At a charge of −2, its 4 nearest Te (at first 2.82 Å away) move about 0.25 Å inwards. At a charge of −1, with one unpaired electron, its 4 nearest Te (at first 2.82 Å away) move about 0.25 Å inwards.", "At a charge of −1 a carrier has a wide orbital, which in so small a cell gains up to 0.09 eV too much by exchange with itself, so it may be bound that much less.", "The study in r²SCAN has these doubts, which the hybrid hasn't tested. With the Fermi level at the conduction-band bottom, Cu on Cd's site and a distant vacancy of Cu together cost 0.6 eV less, so there this vacancy may turn into such a pair.", "Separate calculations, on this crystal or similar ones, suggest that, at a charge of 0, −1 or −2, the vacancy may have a lower structure than this search found, in which an atom of another element has left its own site for the empty one. So a level may be off by some tenths of an eV. The values and notes are for the structures that were found, which may persist behind a barrier that wasn't calculated."]}, "run_times": {"this_property": ["Our DFT code, r²SCAN single point, 2 runs (8 atoms): 9 s (36 k-points) and 13 s (144 k-points) on 4 vCPUs (AMD EPYC).", "Our DFT code, r²SCAN single point with band energies, 4 runs (8 atoms): from 9 s (5×5×5 k-mesh, bands at 3 k-points) to 23 s (5×5×5 k-mesh, bands at 61 k-points) on 4 vCPUs (AMD EPYC), summing to 54 s.", "Our DFT code, HSE06 single point with band energies, 2 runs (8 atoms, 75 k-points): 79 s (bands at 2 k-points) and 1.8 min (bands at 3 k-points) on 16 vCPUs (AMD EPYC).", "Our DFT code, HSE06 single point (8 atoms, 75 k-points): 40 s on 16 vCPUs (AMD EPYC).", "Our DFT code, r²SCAN DFPT permittivity and Born charges with their ground state (8 atoms, 32 k-points): 8.8 min on 4 vCPUs (AMD EPYC).", "Our DFT code, r²SCAN DFPT Γ-point phonons with their ground state (8 atoms, 32 k-points): 29 min on 4 vCPUs (AMD EPYC).", "pydefect, finite-size charge corrections, 7 runs: 2 to 3 s each on 4 vCPUs (AMD EPYC), summing to 18 s.", "Our DFT code, HSE06 single point of the perfect supercell for the step to the valence-band top (48 atoms, 1 k-point): 16 s on 16 vCPUs (Intel Xeon).", "Our DFT code, HSE06 single point with band edges for the step to the valence-band top (8 atoms, 100 k-points): 32 s on 16 vCPUs (Intel Xeon).", "Its runs, timed or not, include those on the perfect crystal, and the semilocal search for the defect's structures."]}}